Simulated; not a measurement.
{"formula": "Lu2GeBr2", "space_group": "R-3m", "property": "spin–orbit splittings at the band edges", "method": {"name": "r²SCAN with spin–orbit coupling", "program": "dft", "known_error": "In our tests on 11 semiconductors with no atom heavier than tellurium, r²SCAN's split-off energies were typically 5% under the measured ones (in Carrier and Wei, arXiv:cond-mat/0403409), while its gaps are usually too narrow, and its spin splittings have had only one test against measurement (Sakano et al., arXiv:1205.3005)."}, "notes": ["The bands, and so the gap, were made self-consistent with spin–orbit coupling, with no atom moved.", "The crystal has an inversion, which with time reversal keeps every level twofold, so no band's spins are split.", "Coordinates of k are in the reciprocal axes of the conventional cell."], "caution": "The crystal's structure or ground state is in some doubt; see the notes after the results.", "values": {"r²SCAN_gap_without_the_coupling_eV": 0.32, "r²SCAN_gap_with_the_coupling_eV": 0.27, "valence_top_at": "Γ", "conduction_bottom_at": "zone-boundary point k = (0, 0.5, 1)", "valence_spin_splitting_meV": 0, "valence_spin_splitting_coefficient_α_eV_Å": 0, "conduction_spin_splitting_meV": 0, "conduction_spin_splitting_coefficient_α_eV_Å": 0}, "structure": {"cell": {"a": 4.015, "c": 28.963}, "sites": [["Lu", "6c", 0, 0, 0.3863], ["Ge", "3a", 0, 0, 0], ["Br", "6c", 0, 0, 0.2205]], "relaxed_in": "r²SCAN+rVV10", "starting_structure": "a calculated one, made by putting other elements into a structure from the Materials Project or the Crystallography Open Database and relaxing it with the learned potential PET-OMat"}, "ground_state": {"method": "r²SCAN+rVV10", "program": "dft", "energy_above_hull_meV_per_atom": 0, "magnetic_order": "none"}, "notes_on_the_results": {"notes": ["Without the coupling, neither edge is a threefold level that lies clear of the other bands, so no split-off energy is given.", "The remaining notes are on the crystal's structure and ground state.", "In r²SCAN+rVV10, a gap as narrow as this crystal's is often half the real one, or less."]}, "run_times": {"this_property": ["r²SCAN single point, 2 runs (5 atoms): 5 s (100 k-points) and 6 s (392 k-points) on 4 vCPUs.", "r²SCAN single point with band energies, 2 runs (5 atoms, 200 k-points): 6 s (bands at 20 k-points) and 11 s (bands at 104 k-points) on 4 vCPUs (Intel Xeon).", "r²SCAN+SOC single point with band energies (5 atoms, 121 k-points, with a search for the band edges over many further k-points): 12 s on 16 vCPUs (Intel Xeon).", "Together these used 5.1 vCPU-minutes."]}}